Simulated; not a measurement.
{"formula": "Sr2AgIn", "space_group": "Fm-3m", "property": "optical response and colour of a metal", "method": {"name": "r²SCAN", "program": "dft", "known_error": "In our tests on 21 metals, its reflectance near 633 nm missed the measured one by 4 percentage points in the median, but by 19 to 28 in copper, TiN and AuAl₂, and in an earlier test by 38 in VN."}, "notes": ["The spectrum is that of independent particles, without local fields or spin–orbit coupling. The free electrons' damping isn't calculated, but taken as 0.1 eV. The transitions between bands are smeared by 0.1 eV, and their lifetimes, which would smooth peaks and dips, are left out.", "A reflectance is a flat surface's at normal incidence, and the colour is that of its mirror reflection in daylight. They and ε are means over polarisations. The film is free-standing and has that mean ε, and the sunlight is AM1.5G. The sphere is far smaller than the wavelength, and a value for a range is a mean over photon energy. The dip is the lowest clear local minimum from 390 to 750 nm, and its place is only rough.", "r²SCAN puts the filled d bands of Ag too high, so any transitions from them begin too low, in a true metal by some tenths of an eV.", "The lowest plasmon is taken as the first energy at which ε₁ rises through zero with an ε₂ under 2, or under 5 if that zero is sharp. The strongest peak of energy loss can lie far higher."], "values": {"unscreened_plasma_energy_of_free_electrons_eV": 4.27, "lowest_plasmon_eV": 6.91, "interband_onset_eV": null, "reflectance_percent": {"450 nm": 53, "550 nm": 50, "633 nm": 36, "650 nm": 36}, "permittivity_at_633_nm": {"ε1": 1.8, "ε2": 8.8}, "dip_in_reflectance": {"wavelength_nm": 650, "reflectance_percent": 36}, "interband_ε2": {"0.5 eV": 79, "0.75 eV": 18, "1 eV": 8.6, "1.25 eV": 6.3, "1.5 eV": 6.2, "2 eV": 9.8, "3 eV": 6.4, "5 eV": 5.2}, "colour_CIELAB": {"L*": 75, "a*": -6, "b*": -6, "C*": 8}, "sunlight_absorbed_by_an_opaque_piece_percent": 39, "daylight_through_a_10_nm_film_percent": 36, "absorption_of_a_small_sphere_in_water_um2_per_um3": {"400 to 700 nm": 29, "700 to 1350 nm": 13}, "mean_interband_ε2_from_800_to_2500_nm": 16}, "structure": {"cell": {"a": 7.981}, "sites": [["Sr", "8c", 0.25, 0.25, 0.25], ["Ag", "4a", 0, 0, 0], ["In", "4b", 0.5, 0.5, 0.5]], "relaxed_in": "r²SCAN", "starting_structure": "a calculated one from the Alexandria database"}, "ground_state": {"method": "r²SCAN", "program": "dft", "energy_above_hull_meV_per_atom": 70, "magnetic_order": "none"}, "notes_on_the_results": {"notes": ["The mean ε₁ first rises through zero at 1.87 eV, but with an ε₂ of 7.6 that is too damped to count as a plasmon. The lowest zero that is sharp, or has little loss, is the plasmon at 6.91 eV.", "Up to 8 eV, the mean ε₂ of the transitions between bands has local peaks of 12 at 2.2 eV and 5.2 at 5.0 eV. It is already over 1 at 0.3 eV, the lowest energy that is looked at, so no onset is given. A clear window, in which it stays under 1 just above the plasmon, is looked for only where the plasmon lies under 5 eV.", "Between 0.5 and 5 eV, a small sphere of it in water absorbs with its most prominent peak at 3.50 eV, where its cross-section for each volume is 105 μm² per μm³ and ε is −2.5 + 3.3i. The sphere's plasmon needs ε₁ near −3.5 and a small ε₂."]}, "run_times": {"this_property": ["r²SCAN single point with independent-particle optics (4 atoms, 8×8×8 k-mesh, 72 bands, k·p interpolation between the k-points): 47 s on 4 vCPUs (Intel Xeon)."]}}